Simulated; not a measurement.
{"fragment": "Rh(CH2CHCH)", "formula": "RhC3H4", "face": "Rh(111)", "about": "Part of a network of reactions for the thermal atomic layer deposition of Rh on itself. The slab was cut from the crystal at rev-vdW-DF2's lattice (a = 3.811 Å), and is 6.6 Å thick, with its lowest 50% of atoms held. In rev-vdW-DF2's tests of this slab with Cl, CO and an adatom, a finer k-mesh than the energies' moved an energy of adsorption by up to 0.01 eV (0.6%), a wider cell (where the site was the same) by 0.04 eV (2.1%), and more held layers by 0.06 eV (3.0%), where the percentages are of those energies' mean size. The clean slab has no moment in rev-vdW-DF2, but r²SCAN+rVV10 has a magnetic state that is 3 meV an atom lower, which isn't used.", "method": "Plane-wave PAW DFT. rev-vdW-DF2 made the structures and vibrations, from starts that learned potentials proposed, and r²SCAN+rVV10, optB88-vdW and RPBE are single points on those structures. optB88-vdW is close kin to rev-vdW-DF2, so their agreement shows little, and RPBE has no dispersion, so it binds large fragments too weakly. A star marks what is adsorbed. Each fragment is alone in its cell on a clean face, where a film that grows is crowded and rough. Energies are electronic, with no zero-point energy unless they say so. The slab is Rh64, with its lowest 32 atoms held, in a cell of 1.01 nm² by 25 Å, with a dipole correction. Its k-mesh is 2×2 shifted for structures and 3×3 shifted for energies, which are extrapolated from a Gaussian smearing of 0.2 eV. Each energy had a search for lower electronic states. rev-vdW-DF2's also tested for a magnet, and the other methods have spin only where it found one. Free molecules and solids were relaxed in rev-vdW-DF2 too, in cells and meshes of their own, and each method has one cutoff for them and the slab. Atoms count as bonded within 1.22 times the sum of their covalent radii plus 0.1 Å, and hollows of different stacking aren't told apart. Wavenumbers are with the slab held still, so by the reduced mass the stretch of a bond to one of its atoms is too low, by up to about half where that atom is much the lighter.", "search": "The learned potential PET-MAD relaxed 112 starts, which were made by docking it at random sites. It then tried 64 changes to the lowest. Another learned potential relaxed 144 more starts. DFT relaxed 5 of the proposed structures.", "known_errors": ["Against 9 binding energies of H, O and small molecules on Ru, Rh and Ir, derived from measurements, the mean absolute error was 0.33 eV (29% of the mean size) in rev-vdW-DF2, 0.49 (43%) in r²SCAN+rVV10, 0.33 (29%) in optB88-vdW and 0.29 (25%) in RPBE. In rev-vdW-DF2, all of them were too strong. RPBE's error is mostly that of NH₃ and two alkanes, which it binds too weakly or not at all. In rev-vdW-DF2, 7 differences between them of over 0.2 eV (0.61 on average) were 25% off, and 100% had the right sign. So rev-vdW-DF2 missed our pass mark (0.2 eV and 25%, with differences under 50% off and 85% right in sign). Trends between faces are barely tested. No measured case had a halogen, a precursor or a large ligand, or was on Mo or a compound.", "In all 26 whole reactions that were checked against tabulated enthalpies (of metal halides, carbonyls and RuO₄), all four methods put the way from the gaseous precursor to the film too far uphill, by a mean 1.6 to 1.9 eV a molecule (47% to 57% of the mean size). Their spread doesn't show this error, and how it's shared among the steps is unknown.", "A random 75 early fragments were searched again, about three times as hard and from another seed. In rev-vdW-DF2 that found a state over 0.1 eV lower (3% of a mean formation energy) in 6 of them, by at most 0.8 eV. The larger ones among them had had about 50 to 65 starts on PET-MAD, where later ones have 112."], "formation_energy_eV": {"reaction": "Rh(solid) + 3 CH4(g) → Rh(CH2CHCH)* + 4 H2(g)", "rev-vdW-DF2": 3.39, "r²SCAN+rVV10": 3.57, "optB88-vdW": 3.36, "RPBE": 4.43, "range": "1.07 eV, 29% of their mean size (0.21 eV without RPBE)", "signs": "agree"}, "in_rev-vdW-DF2": {"bonded": "Rh to 3 Rh; C to 1 Rh (×3)", "bonds_to_the_slab_Å": {"Rh1–Rh(s)": [2.49, 2.52, 2.64], "C2–Rh(s)": [2.05], "C4–Rh(s)": [2.24], "C6–Rh(s)": [2.14]}, "own_bonds_Å": {"Rh1–C2": 1.97, "C2–H3": 1.11, "C2–C4": 1.46, "C4–H5": 1.1, "C4–C6": 1.43, "C6–H7": 1.09, "C6–H8": 1.09}, "bader_charge_e": -0.08, "bader_charges_e": {"Rh1": 0.13, "C2": -0.2, "H3": 0.05, "C4": -0.09, "H5": 0.04, "C6": -0.1, "H7": 0.04, "H8": 0.04}, "work_function_eV": {"clean": 5.43, "with_it": 4.6}, "d_band_centre_of_the_bonded_atoms_when_clean_eV": -1.77, "largest_move_of_a_slab_atom_Å": 0.2, "wavenumbers_cm-1": "85 94 101 172 179 316 377 422 482 565 710 745 856 918 920 1003 1170 1182 1339 1422 2911 2964 2998 3083", "poses_and_their_eV_above_it_on_the_structures_mesh": [["Rh to 3 Rh; C to 1 Rh (×3)", 0.0], ["Rh to 3 Rh; C to 1 Rh (×2); C to 2 Rh; H to 1 Rh", 0.21], ["Rh to 3 Rh; C to 2 Rh", 0.28], ["Rh to 3 Rh; C to 2 Rh", 0.3]], "structure_Å": "Rh1 0.00 0.00 2.02; C2 -1.41 1.38 2.13; H3 -2.31 1.07 2.69; C4 -1.08 2.79 2.22; H5 -1.91 3.46 2.50; C6 0.24 3.35 2.28; H7 0.34 4.38 2.64; H8 1.09 2.70 2.49; Rh(s) 1.16 0.91 0.02; Rh(s) -0.26 -1.49 0.00; Rh(s) -1.62 0.90 0.14; Rh(s) -0.24 3.27 0.19"}, "run_times": ["a search for a fragment's poses with the learned potential PET-MAD (72 atoms): 427 s on 16 vCPUs (AMD EPYC).", "relaxations with a learned potential, and not DFT (72 atoms): 30 s on one shared H100.", "rev-vdW-DF2 relaxation of a slab, 6 runs (64 to 72 atoms): 27 to 203 s each on 16 vCPUs (AMD EPYC).", "rev-vdW-DF2 single point on a slab, with a search for lower electronic states, 3 runs (64 to 72 atoms): 18 to 446 s each on 16 vCPUs (AMD EPYC).", "r²SCAN+rVV10 single point on a slab, with a search for lower electronic states, 2 runs (64 to 72 atoms): 101 to 251 s each on 16 vCPUs (AMD EPYC).", "optB88-vdW single point on a slab, with a search for lower electronic states, 2 runs (64 to 72 atoms): 40 to 65 s each on 16 vCPUs (AMD EPYC).", "RPBE single point on a slab, with a search for lower electronic states, 2 runs (64 to 72 atoms): 29 to 59 s each on 16 vCPUs (AMD EPYC).", "rev-vdW-DF2 force constants of an adsorbate by finite differences in the DFT code, 2 runs (72 atoms): 416 to 451 s each on 16 vCPUs (AMD EPYC)."]}